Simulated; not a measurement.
{"formula": "Cu2BeSnS4", "space_group": "I-42m", "property": "point defect", "of": {"defect": "Cu vacancy"}, "method": {"name": "HSE06 supercell at one k-point, with the atoms held where r²SCAN left them after a search in PBEsol, and corrected for its size", "program": "VASP 6.6.1, with our DFT code for the band gap and the permittivities, and pydefect 0.10.1 for the correction"}, "notes": ["A shallow level's depth isn't the hybrid's own, since the model takes its mass and permittivity from the study in r²SCAN.", "The remaining notes are on the crystal's structure and ground state.", "r²SCAN puts Cu's and Ag's filled d levels too high, so such a compound's gap is typically 0.6 to 1.1 eV too narrow, and can close."], "caution": "Some of these results are doubtful; see the notes after them.", "structure": {"cell": {"a": 5.23, "c": 10.712}, "sites": [["Cu", "4d", 0, 0.5, 0.25], ["Be", "2a", 0, 0, 0], ["Sn", "2b", 0, 0, 0.5], ["S", "8i", 0.2243, 0.2243, 0.1255]], "relaxed_in": "r²SCAN", "starting_structure": "a calculated one, made by putting other elements into a structure from the Materials Project or the Crystallography Open Database and relaxing it with the learned potential PET-OMat"}, "values": {"host_band_gap_eV": 1.16, "stable_charges": [0, -1], "transition_levels": [{"charges": "0/-1", "above_valence_band_eV": 0.08, "below_conduction_band_eV": 1.07, "kind": "shallow acceptor"}]}, "ground_state": {"method": "r²SCAN", "program": "our DFT code", "energy_above_hull_meV_per_atom": 26, "magnetic_order": "none"}, "notes_on_the_results": {"notes": ["Charges from +1 to −1 were calculated, in a supercell of 48 atoms whose images lie 9.9 Å apart. There, at one mean-value k-point, away from Γ, VASP relaxed seven defect structures with PBEsol, and then, with r²SCAN, the best at each charge that the defect held. A relaxation stops, often at its first step in the second functional, once it is predicted to gain under 4 meV more in the first or 8 meV in the second, and that gain is counted. One that runs out of steps may have up to 50 meV left. The size correction (after Kumagai and Oba) uses a static permittivity of 9.6 to 10.8 by axis, from our DFT code's perturbation theory with r²SCAN. That functional gives this crystal a direct gap of only 0.34 eV, so the permittivity is a rough one, from a coarse k-mesh that avoids the points of high symmetry.", "VASP then ran HSE06 on two of the defect's structures and on the perfect cell, with the atoms held. Those are the states that were stable in r²SCAN or might become so, and the hybrid hasn't tested any other charge. The valence-band top is the perfect cell's highest level, moved by r²SCAN's step from its k-point to the true top, and the gap of 1.2 eV is HSE06's by our DFT code. These values leave out spin–orbit coupling, which hardly changes the ground state's gap.", "As the Fermi level rises through the gap, the defect's charge goes from 0 to −1. (0/−1) is shallow: no deeper state of its hole was found, and a hydrogen-like model with a calculated band mass of 0.65 free-electron masses binds it by roughly 0.082 eV. No positive state was found to be stable in the gap.", "Counting from the valence-band top, the study from r²SCAN's energies, in the same gap, has (0/−1) shallow, about 0.082 eV from the valence-band top by a hydrogen-like model.", "At a charge of −1, its 4 nearest S (at first 2.29 Å away) move about 0.05 Å inwards.", "In HSE06 some of the charge is in a band at a charge of 0, so that state is left out.", "These further numbers aren't settled. A state at a charge of 0 isn't counted, since some of the charge is in a band. If it is counted, then by HSE06's own states, at 0 and −1, (0/−1) lies 0.03 eV above the valence-band top. The energy of so spread a hole depends on the cell. At its one k-point, the perfect crystal's highest filled level lies 0.30 eV below the valence-band top, and the hole gains up to 0.15 eV by exchange with itself."], "on_the_method": {"known_error": "This sort of defect wasn't checked systematically, but donors' levels deeper than 0.1 eV were 0.3 eV from measured ones on average, and anion vacancies' 0.5 eV."}}, "run_times": {"this_property": ["Our DFT code, HSE06 single point with band energies (8 atoms, 5×5×5 k-mesh, bands at 1 k-point): 39 s on 16 vCPUs (AMD EPYC).", "Our DFT code, r²SCAN single point with band energies (8 atoms, 147 k-points, bands at 4 k-points): 9 s on 4 vCPUs (AMD EPYC).", "Our DFT code, r²SCAN DFPT permittivity and Born charges with their ground state (8 atoms, 75 k-points): 4.8 min on 4 vCPUs (AMD EPYC).", "Our DFT code, r²SCAN DFPT Γ-point phonons with their ground state (8 atoms, 75 k-points): 15 min on 4 vCPUs (AMD EPYC).", "pydefect, finite-size charge corrections, 7 runs: 2 s each on 4 vCPUs (AMD EPYC), summing to 14 s.", "Its runs, timed or not, include those on the perfect crystal, and the semilocal search for the defect's structures."]}}